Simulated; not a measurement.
{"formula": "RbCeZnTe3", "space_group": "Cmcm", "property": "refractive index and optical absorption", "method": {"name": "r²SCAN+rVV10 by independent particles, moved to HSE06's gap, without excitons, local fields, phonons or spin–orbit coupling", "program": "dft", "known_error": "We have no test on magnets, and in our tests on 54 other crystals with direct gaps over 1.2 eV, it missed the refractive index measured below the gap by 3% on average."}, "notes": ["Spin–orbit coupling, which is left out, splits a partly filled f shell, and may change the gap and this spectrum markedly.", "The onsets share the error of HSE06's gap. We have no test on such magnets, and in our tests on 44 magnetic insulators of 3d metals HSE06 missed the measured gap by 0.7 eV on average.", "The remaining notes are on the crystal's structure and ground state.", "r²SCAN leaves the 4f electron of trivalent Ce at the Fermi level, which can make an insulator a metal. A partly filled 4f shell has several states in r²SCAN, and a calculation can end in one that is up to 0.1 eV per atom above the lowest.", "r²SCAN+rVV10 can choose the wrong magnetic order, or give one to a crystal that really has none."], "caution": "Some of these results are doubtful; see the notes after them.", "values": {"refractive_index_at_long_wavelengths": 2.37, "electronic_permittivity": 5.62, "refractive_index_at_589_nm": 2.52, "refractive_index_at_589_nm_by_polarisation": {"along a": 2.57, "along b": 2.41, "along c": 2.58}, "birefringence_at_long_wavelengths": 0.132, "birefringence_at_589_nm": 0.173, "abbe_number": null, "onset_of_direct_absorption_at_1_per_μm_eV": 2.98, "onset_above_band_gap_eV": 0.69, "onset_of_direct_absorption_at_10_per_μm_eV": 3.47, "direct_absorption_at_589_nm_per_μm": 0, "efficiency_of_an_ideal_solar_cell_0.5_μm_thick_by_direct_absorption_percent": 5.1}, "structure": {"cell": {"a": 4.5, "b": 15.842, "c": 12.011}, "sites": [["Rb", "4c", 0, 0.2546, 0.25], ["Ce", "4a", 0, 0, 0], ["Zn", "4c", 0, 0.5396, 0.25], ["Te", "4c", 0, 0.9363, 0.25], ["Te", "8f", 0, 0.3675, 0.5675]], "relaxed_in": "r²SCAN+rVV10", "starting_structure": "a calculated one from the Open Quantum Materials Database"}, "ground_state": {"method": "r²SCAN+rVV10", "program": "dft", "energy_above_hull_meV_per_atom": 6, "magnetic_order": "antiferromagnetic", "kind_of_order_is_decided_in_this_method": false}, "notes_on_the_results": {"notes": ["Every transition is moved up by 1.25 eV, which makes the least direct gap 2.31 eV, as in HSE06. The band gap in HSE06 is 2.28 eV, and without phonons nothing is absorbed between the two.", "The transition across r²SCAN+rVV10's least direct gap is forbidden or nearly so: its Kane energy 2|p|²/m is under 0.01 eV. The first transition at that point whose mean Kane energy is 1 eV or more lies 2.10 eV higher.", "Direct absorption that is under 1 per μm, but can still matter in a thick piece, begins at the least direct gap of 2.31 eV.", "Some polarisation reaches 1 per μm at 2.95 eV, and at 3.34 eV all of them do, a spread of 0.39 eV. By axis, it is first reached at 2.95 eV along a, 3.34 eV along b and 3.33 eV along c. In between, the strongest absorption falls back to 1.0 per μm, at 3.10 eV.", "Up to 9 eV, the mean ε₂, smoothed by 0.1 eV, has peaks of 9.1 at 5.0 eV, 8.8 at 6.5 eV and 8.1 at 7.5 eV.", "The mean index rises by 0.1303 from 656 to 486 nm, for an Abbe number of 11.7, which doesn't count, since the crystal absorbs at or near those wavelengths.", "Sunlight (AM1.5G) offers 9.2 mA/cm² above the band gap of 2.28 eV, of which a film 500 nm thick on a mirror, with no reflection at its front, absorbs 2.8. With only the radiative loss of a perfect absorber with that gap, a film's efficiency would be 5.1%. That is as uncertain as the absorption near the edge.", "The shift exceeds the gap that it corrects, so the strength of the absorption near the edge is uncertain. Where that absorption is strong, the index is uncertain too, even at long wavelengths. In a magnet one shift for all transitions is crude, and those within an ion's own shell, which colour many such crystals, are missing. If p, d or f levels of Te form a band edge, spin–orbit coupling mixes them, which can brighten a weak or forbidden transition, though not one that parity forbids, and can shrink the spread between polarisations. r²SCAN+rVV10 misplaces the f levels of Ce, so the transitions from or to them are unreliable.", "The remaining notes are on the crystal's structure and ground state.", "The magnetic order is undecided, since the states that were compared may fill their orbitals differently.", "Beside the open 4f shell of trivalent Ce, the gap in r²SCAN+rVV10 usually opens at the 4f levels, and one of this size was typically a third of HSE06's in our tests."]}, "run_times": {"this_property": ["HSE06 single point with band energies (24 atoms, 8 k-points, bands at 4 k-points, spin-polarised): 25 min on 32 vCPUs (Intel Xeon).", "r²SCAN+rVV10 single point with independent-particle optics, 2 runs (24 atoms, 48 k-points, spin-polarised): 6.3 min (1 k-point for the optics, 89 empty bands) and 2.6 h (193 empty bands, k·p interpolation between the k-points) on 16 vCPUs (Intel Xeon).", "Together these used 57 vCPU-hours."]}}